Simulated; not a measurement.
{"formula": "Y4N2S3", "space_group": "C2/c", "property": "orbital make-up of the electronic states", "method": {"name": "r²SCAN, with Löwdin's projections of the states", "program": "our DFT code", "known_error": "In our tests on 61 crystals, our DFT code and VASP agreed within 0.05 eV on a centre and 1 point on a share nine times in ten, but another choice of orbitals often changes a share by 10 to 60% of itself, and typically moves a centre by 0.1 eV, or by 0.3 for an early metal's d and 0.7 for a metal's p."}, "notes": ["Our DFT code projects the states on free atoms' orbitals, made orthogonal by Löwdin's method, and our own script averages over energy, so counts and shares are approximate.", "A shell's centre is the mean energy of the middle 80% of its filled states, over all its element's atoms, and its marks are the means around their 10% and 90% points. Its count includes its share of the bonds, so a formally empty shell has one too.", "What a shell has below the lowest energy that is counted, as in the 2s bands of N, O and F, is left out, so its count can be short.", "Energies are from the valence-band top, and states are counted down to −12 eV. A shell may have gaps between its marks, so its centre is a mean and needn't be a level. Weight in a distant band can pull a mark far out, and the centre too.", "The shares of the highest filled and the lowest empty state are means over any states that are degenerate with them. Those within 0.3 eV can differ, since a flatter band nearby can outweigh that state.", "The rest of the states lies in shells that aren't named, such as most elements' outer s, or in no orbital, as between the atoms. Most metals' empty p shells aren't projected on, so their neighbours' counts and shares take in part of that weight.", "The d shell of Y is wide enough to take in part of the neighbours' states, so its weight in the filled states can be too high.", "The remaining notes are on the crystal's structure and ground state.", "The gap in r²SCAN is typically 20 to 30% too narrow, by our tests."], "structure": {"cell": {"a": 17.282, "b": 9.514, "c": 12.332, "beta": 134.98}, "sites": [["Y", "8f", 0.0916, 0.2045, 0.6828], ["Y", "8f", 0.1186, 0.192, 0.2451], ["Y", "8f", 0.1359, 0.4449, 0.0296], ["Y", "8f", 0.1759, 0.0424, 0.0644], ["N", "8f", 0.0836, 0.2297, 0.0377], ["N", "8f", 0.1907, 0.0093, 0.7535], ["S", "4c", 0.25, 0.25, 0], ["S", "4e", 0, 0.9755, 0.25], ["S", "8f", 0.0983, 0.4968, 0.7228], ["S", "8f", 0.141, 0.2496, 0.5065]], "relaxed_in": "r²SCAN", "starting_structure": "a guess, made by putting other elements into another crystal's structure, and relaxing or resizing it with learned potentials"}, "values": {"filled_shells": {"Y 4d": {"electrons_per_atom": 1.6, "centre_eV": -2.28, "lower_mark_eV": -7.1, "upper_mark_eV": -0.8}, "N 2p": {"electrons_per_atom": 4.1, "centre_eV": -1.3, "lower_mark_eV": -2.7, "upper_mark_eV": -0.4}, "S 3p": {"electrons_per_atom": 4.8, "centre_eV": -2.4, "lower_mark_eV": -3.7, "upper_mark_eV": -0.8}}, "shares_within_0.3_eV_of_the_valence_band_top_percent": {"N 2p": 53, "S 3p": 34, "Y 4d": 10, "the rest": 3}, "shares_within_0.3_eV_of_the_conduction_band_bottom_percent": {"Y 4d": 81, "S 3p": 6, "N 2p": 4, "the rest": 9}, "shares_of_the_highest_filled_state_percent": {"N 2p": 51, "S 3p": 37, "Y 4d": 9, "the rest": 3}, "shares_of_the_lowest_empty_state_percent": {"Y 4d": 82, "S 3p": 6, "N 2p": 3, "the rest": 9}}, "ground_state": {"method": "r²SCAN", "program": "our DFT code", "energy_above_hull_meV_per_atom": 44, "magnetic_order": "none"}, "notes_on_the_results": {"notes": ["The remaining notes are on the crystal's structure and ground state.", "The crystal lies 44 meV per atom above another structure of this formula, one from the Materials Project in space group C2/m."]}, "run_times": {"this_property": ["Our DFT code, r²SCAN single point with density of states (36 atoms, 4×4×4 k-mesh, 8×8×8 k-mesh for the density of states): 5.1 min on 16 vCPUs (Intel Xeon)."]}}